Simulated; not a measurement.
{"formula": "TlCrVCl6", "space_group": "P-31c", "property": "magnetocrystalline anisotropy and orbital moments", "method": {"name": "r²SCAN with spin–orbit coupling, in the projected form, by second variation", "program": "dft", "known_error": "On insulators with first-row d³ or high-spin d⁵ ions in our tests, it missed the measured anisotropy by up to 0.35 meV per magnetic atom. On eight of those in the DFT code, second variation missed by up to 0.13 meV, which was half of that crystal's measured value, and gave the wrong sign for one with a tiny anisotropy. r²SCAN has no unique form for spins that can tilt. On 60 random magnets with small cells, in the DFT code but with older PAW data and coarser k-meshes, the spin–orbit part in its multicollinear form, which we trust less, differed from the projected form's by a median of 21%, and had the other sign for 6. In the projected form, second variation came within 10% of self-consistent runs for 56 of the 58 of those that had both."}, "notes": ["These values belong to the calculated collinear order, which may well not be the real one, and another order would have others.", "The anisotropy is for 0 K, and includes the dipolar energy. We haven't tested the orbital moments against measurements.", "The remaining notes are on the crystal's structure and ground state.", "In our tests on five chlorides and bromides, the gap in r²SCAN with a U was up to 1.5 eV too narrow.", "r²SCAN+U+rVV10 can choose the wrong magnetic order, or give one to a crystal that really has none."], "caution": "Some of these results are doubtful; see the notes after them.", "structure": {"cell": {"a": 6.264, "c": 14.088}, "sites": [["Tl", "2b", 0, 0, 0], ["Cr", "2c", "1/3", "2/3", 0.25], ["V", "2d", "2/3", "1/3", 0.25], ["Cl", "12i", 0.0133, 0.3701, 0.1533]], "relaxed_in": "r²SCAN+U+rVV10 (U = 1 eV on Cr and 1 eV on V)", "starting_structure": "a calculated one from the Alexandria database"}, "values": {"anisotropy_constant_MJ_per_m3": -0.035, "anisotropy_energy_meV_per_magnetic_atom": -0.026, "easy_plane_at_right_angles_to": "c", "direction_is_clear_of_the_known_error": false, "spin_magnetisation_T": 0.29, "orbital_moments_μB": {"spins along c": {"Cr": -0.017, "V": -0.025}, "spins along [1 −1 0]": {"Cr": -0.018, "V": -0.025}}}, "ground_state": {"method": "r²SCAN+U+rVV10", "program": "dft", "energy_above_hull_meV_per_atom": 35, "magnetic_order": "ferromagnetic", "kind_of_order_is_decided_in_this_method": false}, "notes_on_the_results": {"notes": ["Spin–orbit coupling is added to the collinear state by second variation. In r²SCAN the spin moments within atomic spheres are Cr 2.81, V 2.41 μB. This calculation leaves out the U, so its moments and gap differ from the ground state's. The magnetic atoms are taken to be those of Cr and V. Without spin–orbit coupling, and on a rough k-mesh, the gap is about 0.7 eV.", "The spins come out lying in the plane at right angles to c. Along c they cost 0.0262 meV per magnetic atom more, so K = −0.0350 MJ/m³. K is less than semilocal functionals usually miss by in an insulator, so which direction is easier isn't settled.", "In meV per magnetic atom, the energy along [1 −1 0] less that along c is made of −0.0024 from spin–orbit coupling in second variation and −0.0238 from the dipolar fields between the atoms (without a sample's shape). Half the change in each element's spin–orbit energy is Tl −0.0086, Cr −0.0058, V +0.0043, Cl +0.0073. That splits what two elements cause together equally between them, and would add up to the first part if second order were exact.", "Orbital moments are means over a site's atoms, projected on orthogonalised (Löwdin) atomic orbitals, in second variation, and positive where parallel to the atom's spin.", "The anisotropy field 2|K|/M would be 0.301 T, but no field, magnetic hardness or energy product is given as a value, since K's sign isn't settled.", "The elements' parts nearly cancel, so second variation may be far off a self-consistent result.", "The dipolar part is summed over the spin density of the run without spin–orbit coupling. It leaves out each atom's field on itself, taking an atom to be all the points that lie nearest to it. With touching spheres as the atoms, it would be −0.0232 meV per magnetic atom, in place of −0.0238.", "In its projected form, r²SCAN sees the spin density only along the direction that is being tested, so a tilt of the spins away from that direction has no exchange field.", "The finest k-mesh has 384 points, with a smearing of 0.05 eV. The directions are compared by their free energies at that smearing. The PAW data and the cutoff, of 528 eV, are the defaults of the DFT code.", "The remaining notes are on the crystal's structure and ground state.", "The magnetic order is undecided, since the lowest states are too close to rank with confidence.", "The gap depends on the order: in r²SCAN+U+rVV10 and on the same k-points, another state, with opposed spins and no net moment, has a gap that is 0.12 eV wider."]}, "run_times": {"this_property": ["r²SCAN single point (18 atoms, 48 k-points, spin-polarised): 28 s on 4 vCPUs (Intel Xeon).", "NumPy and SciPy, dipolar sum over the spin density: 26 s on 4 vCPUs (Intel Xeon).", "r²SCAN single point with force-theorem magnetic anisotropy, continued from the converged state (18 atoms, 48 k-points, 384-point k-mesh for the non-self-consistent bands, spin-polarised): 3.0 min on 4 vCPUs (Intel Xeon).", "Together these used 15 vCPU-minutes."]}}